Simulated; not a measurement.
{"property": "segregation of a dopant, solute or vacancy to a planar fault", "host": "Ru", "host_structure": "hcp", "fault": "I2 stacking fault on (0 0 0 1)", "guest": "Te on a site of Ru", "series": ["Guests on sites of Ru at the I2 stacking fault on (0 0 0 1) in hcp Ru"], "definition": "A segregation energy is that of the cell with the guest at a site, less that with it at the reference, 11.8 Å from the fault's middle. A negative one means that the fault binds the guest.", "method": "r²SCAN, with plane waves and PAW, in a fixed periodic cell of 144 sites, in which the faults lie 26 Å apart and the guest 9.4 Å from its images. The learned potential PET-MAD, which knows no charge, relaxed 15 starts, with the guest or its neighbours pushed off each site. r²SCAN relaxed every atom, from each ideal site, keeping each start's symmetry. The plane waves faded out smoothly about a cutoff of 450 eV, with Gaussian smearing of 0.2 eV, and energies are taken to zero width. It was relaxed on 4×4×1 k-points, and its energy is on 7×7×2. The DFT code's search for lower electronic states ran on each final structure, on the coarser mesh, and included magnetic ones. PBEsol and RPBE repeated the main sites as single points on r²SCAN's structures, at 360 and 360 eV. The structures were scaled by 0.996 for PBEsol and 1.011 for RPBE, which brings the pure host to that functional's own volume. There is no spin–orbit coupling, and no vibration or temperature. Neighbours are listed out to 3.22 Å, or to 1.22 times the nearest one's distance if that is more.", "known_errors": "No segregation energy has been checked directly. The changes that they imply in an intrinsic fault's energy missed their check against four measured alloys of Cu and Ag, with 5 to 10% of solute: all fell, as measured, but the median error was 75% (8 mJ/m²), and the three of Cu fell too far. Wider or longer cells, or denser k-meshes, moved the energies of ten substitutional solutes in nonmagnetic elemental metals by 0.005 eV (5%) on average, and at most by 0.02. Larger cells weren't tried in compounds. A search with three times the starts and no symmetry changed one of 13 cases drawn at random, none of them an interstitial, by over 0.01 eV. That was Ni in TiN, by 0.06, which can leave its site in several directions. A metal's expansion is an estimate, corrected by the finer mesh's stress and a guessed stiffness, and can differ by 0.05 Å from its relaxed structure's.", "doubts": ["Some of these results are doubtful; see the notes after them."], "segregation_energy_on_the_site_nearest_the_fault's_middle_eV": {"r2SCAN": -0.908, "PBEsol": -0.852, "RPBE": -0.829}, "agreement": "The methods agree on the sign. They span 0.079, or 9% of their mean size.", "sites": [{"height_ang": -1.11, "segregation_energy_eV": {"r2SCAN": -0.908, "PBEsol": -0.852, "RPBE": -0.829}, "r2SCAN": {"without_the_guest": {"stacking": "cubic", "neighbours_ang": "3 Ru at 2.643, 6 Ru at 2.704, 3 Ru at 2.720", "bader_charge_e": -0.01}, "neighbours_ang": "1 Ru at 2.743, 2 Ru at 2.748, 2 Ru at 2.758, 1 Ru at 2.770, 4 Ru at 2.809, 2 Ru at 2.812", "move_off_the_site_ang": 0.06, "bader_charge_e": 0.08, "segregation_on_the_coarser_mesh_eV": -0.863}}, {"height_ang": -3.25, "segregation_energy_eV": {"r2SCAN": -0.294, "PBEsol": -0.279, "RPBE": -0.267}, "r2SCAN": {"without_the_guest": {"stacking": "hexagonal", "neighbours_ang": "3 Ru at 2.627, 3 Ru at 2.643, 6 Ru at 2.704", "bader_charge_e": 0.01}, "neighbours_ang": "1 Ru at 2.722, 2 Ru at 2.728, 3 Ru at 2.739, 4 Ru at 2.756, 2 Ru at 2.761", "move_off_the_site_ang": 0.06, "bader_charge_e": 0.15, "segregation_on_the_coarser_mesh_eV": -0.292}}, {"height_ang": -5.36, "segregation_energy_eV": {"r2SCAN": 0.053}, "r2SCAN": {"without_the_guest": {"stacking": "hexagonal", "neighbours_ang": "3 Ru at 2.627, 3 Ru at 2.648, 6 Ru at 2.704", "bader_charge_e": 0.0}, "neighbours_ang": "3 Ru at 2.702, 3 Ru at 2.707, 4 Ru at 2.764, 2 Ru at 2.769", "move_off_the_site_ang": 0.02, "bader_charge_e": 0.18, "segregation_on_the_coarser_mesh_eV": 0.057}}, {"height_ang": -9.63, "segregation_energy_eV": {"r2SCAN": -0.033}, "r2SCAN": {"without_the_guest": {"stacking": "hexagonal", "neighbours_ang": "6 Ru at 2.643, 6 Ru at 2.704", "bader_charge_e": 0.0}, "neighbours_ang": "4 Ru at 2.712, 2 Ru at 2.715, 4 Ru at 2.765, 2 Ru at 2.769", "move_off_the_site_ang": 0.01, "bader_charge_e": 0.16, "segregation_on_the_coarser_mesh_eV": -0.041}}, {"height_ang": -11.76, "role": "the reference", "stands_at_eV": 0.0, "r2SCAN": {"without_the_guest": {"stacking": "hexagonal", "neighbours_ang": "6 Ru at 2.641, 6 Ru at 2.704", "bader_charge_e": 0.0}, "neighbours_ang": "3 Ru at 2.706, 3 Ru at 2.715, 4 Ru at 2.763, 2 Ru at 2.769", "move_off_the_site_ang": 0.01, "bader_charge_e": 0.16}}], "change_in_the_fault's_energy_for_each_percent_of_those_sites_mJ_per_m2": {"about": "It's an estimate for dilute guests spread at random, with no segregation. One part sums the energies on the 6 atomic planes of Ru nearest the fault, and is uncertain by about 5.0, from the reference alone. The other is from the fault's own stress, as each per cent changes the lattice by +0.154%, taken as alike along all axes.", "r2SCAN": -52.8, "its_parts": {"from_the_sites": -58.1, "from_the_lattice": 5.4}}, "relaxation_volume_at_the_reference_from_the_cell's_pressure_r2SCAN_ang3": 6.2, "clean_fault_r2SCAN": {"energy_mJ_per_m2": 661, "expansion_along_the_normal_ang": 0.08, "volume_for_each_site_ang3": 13.54}, "perfect_crystal_r2SCAN": {"space_group": "P6_3/mmc (194)", "unstrained_cell_to_which_the_indices_refer": {"a_ang": 2.704, "b_ang": 2.704, "c_ang": 4.263, "alpha": 90.0, "beta": 90.0, "gamma": 120.0}, "bulk_modulus_at_fixed_shape_and_sites_GPa": 338}, "structures_r2SCAN": {"about": "The atoms are those nearest the guest, in Å from it, with z along the fault's normal.", "cell_ang": [[8.113, -4.684, 0.0], [0.0, 9.368, 0.0], [-1.352, -0.781, 25.654]], "at_a_height_of_-1.11_ang": ["Te 0.000 0.000 0.000", "Ru -1.366 -0.789 -2.244", "Ru 0.005 1.586 -2.244", "Ru 1.376 -0.789 -2.244", "Ru 0.012 -1.622 2.231", "Ru -1.399 0.821 2.231", "Ru 1.421 0.820 2.232", "Ru 1.394 2.436 -0.049", "Ru 2.806 -0.010 -0.049", "Ru 1.412 -2.430 -0.050", "Ru -1.398 2.438 -0.050", "Ru -1.415 -2.430 -0.050", "Ru -2.811 -0.010 -0.050", "Ru -2.682 -1.548 2.163", "Ru 2.704 -1.550 2.161", "Ru 0.010 3.116 2.161", "Ru 0.006 -3.110 -2.197", "Ru -2.690 1.560 -2.197", "Ru 2.703 1.561 -2.199", "Ru 0.005 0.003 -4.324", "Ru -1.351 -0.780 4.316", "Ru 0.005 1.568 4.317", "Ru 1.360 -0.780 4.317", "Ru -1.319 -3.885 2.176", "Ru -4.024 0.800 2.176", "Ru 1.344 -3.888 2.172", "Ru -2.695 3.107 2.172", "Ru 4.054 2.340 -0.073", "Ru 0.000 4.682 -0.073", "Ru 4.055 -2.341 -0.073"], "at_the_reference": ["Te 0.000 0.000 0.000", "Ru 1.384 0.799 2.182", "Ru 0.003 -1.596 2.185", "Ru -1.380 0.801 2.185", "Ru 1.379 0.796 -2.197", "Ru 0.001 -1.594 -2.199", "Ru -1.380 0.797 -2.199", "Ru -1.392 -2.385 -0.008", "Ru -2.761 -0.013 -0.008", "Ru 1.399 -2.385 -0.008", "Ru -1.366 2.404 -0.008", "Ru 1.373 2.404 -0.009", "Ru 2.769 -0.014 -0.009", "Ru -2.708 -1.564 2.134", "Ru 2.710 -1.564 2.134", "Ru 0.001 3.129 2.134", "Ru 2.706 -1.565 -2.150", "Ru -0.002 3.126 -2.150", "Ru -2.710 -1.565 -2.149", "Ru 0.003 0.002 4.256", "Ru -0.001 -0.001 -4.267", "Ru -1.349 -3.906 2.137", "Ru -4.057 0.784 2.137", "Ru 1.353 -3.907 2.137", "Ru -2.707 3.125 2.137", "Ru 2.706 3.124 -2.153", "Ru 4.059 0.782 -2.153", "Ru 1.351 -3.909 -2.153", "Ru -2.710 3.124 -2.153", "Ru 0.003 -4.677 -0.009"]}, "notes_on_the_results": {"doubts": ["The two farthest sites differ by 0.033 eV, or 4% of the largest energy near the fault, so the reference is that uncertain."]}, "run_times": ["r²SCAN relaxation of the perfect crystal, in the DFT code (2 atoms): 19 s on 8 vCPUs (AMD EPYC).", "r²SCAN relaxation of a fault, with single points of it and of the perfect crystal, in the DFT code (12 atoms): 246 s on 16 vCPUs (AMD EPYC).", "a search of a guest's sites and forms on the learned potential PET-MAD (144 atoms): 46 s on 16 vCPUs (Intel Xeon).", "r²SCAN runs of the wide cell without a guest, in the DFT code, 2 runs (144 atoms): 121 to 395 s each on 16 vCPUs (AMD EPYC).", "r²SCAN relaxation and single point of a guest at one site, in the DFT code, 5 runs (144 atoms): 2,115 to 2,296 s each on 16 vCPUs (AMD EPYC).", "PBEsol search for the perfect crystal's volume, in the DFT code (2 atoms): 7 s on 8 vCPUs (AMD EPYC).", "PBEsol single points on r²SCAN's structures, in the DFT code, 3 runs (144 atoms): 689 to 784 s each on 16 vCPUs (AMD EPYC).", "RPBE search for the perfect crystal's volume, in the DFT code (2 atoms): 9 s on 8 vCPUs (AMD EPYC).", "RPBE single points on r²SCAN's structures, in the DFT code, 3 runs (144 atoms): 825 to 888 s each on 16 vCPUs (AMD EPYC)."]}